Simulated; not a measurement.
{"property": "hyperfine couplings of a paramagnetic defect, as ESR and ENDOR would see them", "host": "diamond", "formula": "C", "defect": "Be on a site of C next to O on a site of C", "symbol": "Be_C–O_C", "charge": -1, "spin_S": "1/2", "method": "Every coupling is calculated by DFT, and not measured, in the plane-wave PAW program VASP 6.6.1 (a patched build), with the tensors as in Szász, Hornos, Marsman and Gali (Phys. Rev. B 88, 075202). Each is under its method's name: the screened hybrid HSE06; DD-PBE0, an unscreened hybrid with a share of 1/ε∞ = 0.173 of exact exchange (with ε∞ from r²SCAN in our DFT code); the meta-GGA r²SCAN; or the GGA PBEsol. With less exact exchange a trapped carrier tends to spread further. The cell has 216 sites, on r²SCAN's lattice from our DFT code, with the Γ point alone, a cutoff of 400 eV and the PAW files Be_sv, C and O. The starting structure and the spin came from an earlier search over sites, shapes and spins, in r²SCAN and HSE06 in our DFT code. HSE06 relaxed it at that spin, aiming at forces under 0.05 eV/Å. Each method was then made self-consistent at that one structure and spin, from HSE06's orbitals. The contact term includes VASP's perturbative term for the core's polarisation at C and O, which VASP finds with a GGA's potential in every method. The calculation is scalar-relativistic, with no spin–orbit coupling, and so has no g shift and no orbital term. It has no vibrations either. Nuclear spins, moments and abundances are from EasySpin's table, after Stone (IAEA INDC(NDS)-0658 and 0650).", "lab_check": "For nuclei other than transition-metal guests' own, the method passed its check against 73 measured couplings of 45 centres: HSE06's median error in a coupling's size was 7%, with 65 within 30%. DD-PBE0's was 7%, r²SCAN's 10% and PBEsol's 19%. HSE06's median error in 16 measured quadrupole couplings' sizes was 8%, and 58 of 71 centres had the point group of their source's model. Signs weren't checked, and many of the measured values were read from abstracts or from others' tables. Another 8 measured centres have no finished calculation.", "known_error": "In tests in HSE06 on a few centres, the largest coupling of the atom with the most spin changed by up to 7% in a cell twice as large (5 centres, in SiC, AlN, Si₃N₄ and HfO₂), by up to 3% with a higher cutoff and finer grids (9 centres), and by under 1% when relaxed further (10). In the first two of those tests, weaker couplings changed by up to 11% and 6%. All of those were at the Γ point. For five more centres in smaller cells of InGaZnO₄, In₂O₃ and ZnO, three of them at a mean-value point, the higher cutoff and finer grids changed none by over 4%. In narrower gaps the spin reaches further, and the errors are larger: for Se⁺ in Si, in PBEsol, 512 sites on a mesh changed the nearest Si's coupling by about 20%, and a weaker one by over a factor of two. Each PAW file was tested on a few small radicals or free ions, against all-electron X2C in PySCF in the same functional, with the coupling's operator by our own code. Each isotope below has VASP's error in a for the worst test with s-like spin, and for the worst with pure p or d spin, whose a comes from polarisation alone, where there was such a test. Those errors are percentages of the all-electron HSE06 value, and a positive one lies on the side away from zero. With p or d spin, much of r²SCAN's and PBEsol's difference from HSE06 in a is this error in the core's treatment, so b and the atoms' spins compare the functionals more fairly. The field gradients weren't tested in that way. Quadrupole couplings of B, Zn, Ga, Ge and In may be somewhat off. Searching 61 defects again, with three times the random moves, found a lower state at 7 of their 183 stable charges (4%).", "definitions": "Couplings are for H = S·A·I, with the state's whole spin S, and include the sign of the isotope's magnetic moment. The isotropic part a is the contact term. The axial part b is half of the dipolar principal value of largest size, so an axial tensor has a + 2b along its axis and a − b across it. At g = 2, 28.0 MHz splits a line by 1 mT. Vzz is the electric field gradient's principal value of largest size, and η is |Vxx − Vyy|/|Vzz|. In the methods other than HSE06, b and Vzz are from the principal values whose axes lie nearest to HSE06's. An atom's spin is the net spin, in electrons, of all the space that is nearer to it than to any other atom, so a vacancy's is shared among its neighbours. The parts by angular momentum are those within its PAW sphere, which misses much of a diffuse orbital and can take in some of a neighbour's. Places are in Å from the defect's middle. They and the axes are in the Cartesian frame of the primitive cell below. A small v is a vacancy.", "notes": ["The quadrupole coupling of Be may be somewhat too large, through its PAW file.", "In r²SCAN the a of Be is a little rough. "], "structure_in_HSE06": {"in_words": "One O lies on a 4-fold site of C, with 2 C at 1.45 Å and 1 Be at 1.62 Å. One Be lies on a 4-fold site of C, with 1 O at 1.62 Å and 3 C at 1.64 to 1.65 Å. Those two atoms are 1.62 Å apart.", "atoms_as_element_x_y_z_spin": ["O -0.41 0.57 -0.41 0.10", "Be 0.41 -0.57 0.41 0.00", "C -1.35 1.27 0.43 0.00", "C 0.43 1.27 -1.35 0.00", "C 1.36 0.38 1.36 0.00", "C 1.34 -1.53 -0.56 0.00", "C -0.56 -1.53 1.34 0.00", "C -1.53 -0.78 -1.53 0.67"]}, "spin_on_all_atoms_by_element": {"HSE06": {"Be": 0.0, "C": 0.9, "O": 0.1}, "DD-PBE0": {"Be": 0.0, "C": 0.9, "O": 0.1}, "r²SCAN": {"Be": 0.0, "C": 0.91, "O": 0.09}, "PBEsol": {"Be": 0.0, "C": 0.9, "O": 0.1}}, "isotopes": {"¹⁷O": {"I": "5/2", "γ/2π_MHz/T": -5.774, "Q_barn": -0.0256, "natural_abundance_percent": 0.038, "tests_on_radicals": {"with s-like spin": {"all_electron_a_in_HSE06_MHz": -275, "VASP's_error_percent": {"HSE06": 3, "r²SCAN": 15, "PBEsol": 6}}, "with pure p spin": {"all_electron_a_in_HSE06_MHz": -58.8, "VASP's_error_percent": {"HSE06": 5, "r²SCAN": 69, "PBEsol": 19}}, "VASP's_error_in_b_in_HSE06_percent": 2}}, "⁹Be": {"I": "3/2", "γ/2π_MHz/T": -5.983, "Q_barn": 0.0529, "natural_abundance_percent": 100.0, "tests_on_radicals": {"with s-like spin": {"all_electron_a_in_HSE06_MHz": -180, "VASP's_error_percent": {"HSE06": 0, "r²SCAN": -8, "PBEsol": 1}}, "VASP's_error_in_b_in_HSE06_percent": -4}}, "¹³C": {"I": "1/2", "γ/2π_MHz/T": 10.708, "natural_abundance_percent": 1.07, "tests_on_radicals": {"with s-like spin": {"all_electron_a_in_HSE06_MHz": 288, "VASP's_error_percent": {"HSE06": 1, "r²SCAN": 9, "PBEsol": 5}}, "with pure p spin": {"all_electron_a_in_HSE06_MHz": 83.2, "VASP's_error_percent": {"HSE06": 5, "r²SCAN": 40, "PBEsol": 19}}, "VASP's_error_in_b_in_HSE06_percent": 3}}}, "about_the_shells": "No symmetry was imposed on the runs. The approximate point group has those of the crystal's operations that keep the nearby atoms within 0.07 Å (0.2 Å in a flexible network, if its bonds match), and the main spins and their couplings within 15%, in HSE06 or on a mesh if one was run. Spins and tensors are averaged over it, since the supercell and its k-point often have less symmetry than the defect. Where they split like nuclei by more than that, the group found is too low. A shell is the nuclei of one element that lie about as far from the defect's middle and whose principal values match within about 5% of the largest, by symmetry or by chance. Its values are their mean, and its place, neighbours and axis are those of one of them. Only the defect's own atoms, those with the most spin and the most strongly coupled are given, and none that lies nearly as close to the defect's image in the next cell. The values are for one frozen structure, whose spin can be gathered on fewer atoms than ESR finds. A real centre that hops or tunnels between like distortions shows their average, and one on another of the host's sites may differ.", "approximate_point_group": "Cs", "shells": [{"nucleus": "¹⁷O", "count": 1, "role": "the defect's own", "place_Å": "-0.41 0.57 -0.41", "from_the_nearest_atom_with_the_most_spin_Å": 2.07, "neighbours": "2 C at 1.45 Å and 1 Be at 1.62 Å", "spin_on_each_atom": {"HSE06": 0.096, "DD-PBE0": 0.097, "r²SCAN": 0.094, "PBEsol": 0.101}, "spin_in_its_sphere_in_HSE06": {"s": 0.018, "p": 0.064}, "isotropic_a_MHz": {"HSE06": -173, "DD-PBE0": -175, "r²SCAN": -176, "PBEsol": -186}, "core's_part_of_a_in_HSE06_MHz": 9.19, "axial_b_MHz": {"HSE06": -14.5, "DD-PBE0": -14.5, "r²SCAN": -14.2, "PBEsol": -14.4}, "principal_values_in_HSE06_MHz": [-202, -159, -159], "axis_of_b_in_HSE06": "0.58 0.58 0.58", "quadrupole_coupling_eQVzz/h_MHz": {"HSE06": -11.1, "DD-PBE0": -11.0, "r²SCAN": -11.0, "PBEsol": -10.4}, "η_in_HSE06": 0.94}, {"nucleus": "⁹Be", "count": 1, "role": "the defect's own", "place_Å": "0.41 -0.57 0.41", "from_the_nearest_atom_with_the_most_spin_Å": 2.75, "neighbours": "1 O at 1.62 Å and 3 C at 1.64 to 1.65 Å", "spin_on_each_atom": {"HSE06": 0.002, "DD-PBE0": 0.002, "r²SCAN": 0.002, "PBEsol": 0.004}, "isotropic_a_MHz": {"HSE06": -0.16, "DD-PBE0": -0.21, "r²SCAN": -0.22, "PBEsol": -0.46}, "axial_b_MHz": {"HSE06": -0.53, "DD-PBE0": -0.52, "r²SCAN": -0.51, "PBEsol": -0.49}, "principal_values_in_HSE06_MHz": [-1.21, 0.49, 0.24], "axis_of_b_in_HSE06": "0.70 -0.17 0.70", "quadrupole_coupling_eQVzz/h_MHz": {"HSE06": 1.74, "DD-PBE0": 1.74, "r²SCAN": 1.69, "PBEsol": 1.71}, "η_in_HSE06": 0.05}, {"nucleus": "¹³C", "count": 1, "role": "the one with the most spin in HSE06", "place_Å": "-1.53 -0.78 -1.53", "neighbours": "3 C at 1.48 to 1.49 Å", "spin_on_each_atom": {"HSE06": 0.675, "DD-PBE0": 0.661, "r²SCAN": 0.675, "PBEsol": 0.603}, "spin_in_its_sphere_in_HSE06": {"s": 0.037, "p": 0.433}, "isotropic_a_MHz": {"HSE06": 165, "DD-PBE0": 153, "r²SCAN": 212, "PBEsol": 118}, "core's_part_of_a_in_HSE06_MHz": -94.9, "axial_b_MHz": {"HSE06": 79.2, "DD-PBE0": 78.2, "r²SCAN": 81.6, "PBEsol": 71.4}, "principal_values_in_HSE06_MHz": [323, 85.7, 85.6], "axis_of_b_in_HSE06": "0.58 0.58 0.58"}, {"nucleus": "¹³C", "count": 2, "place_Å": "-3.18 -2.40 -1.38", "from_the_nearest_atom_with_the_most_spin_Å": 2.32, "neighbours": "4 C at 1.53 to 1.55 Å", "spin_on_each_atom": {"HSE06": 0.039, "DD-PBE0": 0.038, "r²SCAN": 0.039, "PBEsol": 0.039}, "spin_in_its_sphere_in_HSE06": {"s": 0.006, "p": 0.021}, "isotropic_a_MHz": {"HSE06": 43.5, "DD-PBE0": 42.8, "r²SCAN": 46.9, "PBEsol": 40.7}, "core's_part_of_a_in_HSE06_MHz": -3.63, "axial_b_MHz": {"HSE06": 4.45, "DD-PBE0": 4.43, "r²SCAN": 4.59, "PBEsol": 4.29}, "principal_values_in_HSE06_MHz": [52.4, 39.3, 38.9], "axis_of_b_in_HSE06": "0.60 0.60 0.53"}, {"nucleus": "¹³C", "count": 1, "place_Å": "-3.18 -0.60 -3.18", "from_the_nearest_atom_with_the_most_spin_Å": 2.33, "neighbours": "4 C at 1.53 to 1.55 Å", "spin_on_each_atom": {"HSE06": 0.033, "DD-PBE0": 0.033, "r²SCAN": 0.034, "PBEsol": 0.033}, "spin_in_its_sphere_in_HSE06": {"s": 0.005, "p": 0.017}, "isotropic_a_MHz": {"HSE06": 36.5, "DD-PBE0": 35.8, "r²SCAN": 39.2, "PBEsol": 33.9}, "core's_part_of_a_in_HSE06_MHz": -3.05, "axial_b_MHz": {"HSE06": 3.82, "DD-PBE0": 3.79, "r²SCAN": 3.91, "PBEsol": 3.62}, "principal_values_in_HSE06_MHz": [44.1, 32.9, 32.4], "axis_of_b_in_HSE06": "0.61 0.52 0.61"}, {"nucleus": "¹³C", "count": 2, "place_Å": "-0.50 -1.52 -2.28", "from_the_nearest_atom_with_the_most_spin_Å": 1.48, "neighbours": "4 C at 1.48 to 1.55 Å", "spin_on_each_atom": {"HSE06": -0.004, "DD-PBE0": -0.002, "r²SCAN": -0.008, "PBEsol": 0.005}, "spin_in_its_sphere_in_HSE06": {"s": -0.005, "p": -0.018}, "isotropic_a_MHz": {"HSE06": -28.6, "DD-PBE0": -26.4, "r²SCAN": -29.2, "PBEsol": -20.8}, "core's_part_of_a_in_HSE06_MHz": 3.47, "axial_b_MHz": {"HSE06": 1.04, "DD-PBE0": 1.1, "r²SCAN": 1.01, "PBEsol": 1.19}, "principal_values_in_HSE06_MHz": [-30.3, -28.9, -26.5], "axis_of_b_in_HSE06": "0.59 -0.56 -0.57"}, {"nucleus": "¹³C", "count": 1, "place_Å": "-2.28 0.27 -2.28", "from_the_nearest_atom_with_the_most_spin_Å": 1.49, "neighbours": "4 C at 1.49 to 1.55 Å", "spin_on_each_atom": {"HSE06": -0.005, "DD-PBE0": -0.004, "r²SCAN": -0.009, "PBEsol": 0.003}, "spin_in_its_sphere_in_HSE06": {"s": -0.004, "p": -0.018}, "isotropic_a_MHz": {"HSE06": -27.8, "DD-PBE0": -25.5, "r²SCAN": -27.8, "PBEsol": -19.6}, "core's_part_of_a_in_HSE06_MHz": 3.45, "axial_b_MHz": {"HSE06": 1.01, "DD-PBE0": 1.07, "r²SCAN": 1.0, "PBEsol": 1.15}, "principal_values_in_HSE06_MHz": [-29.4, -28.1, -25.7], "axis_of_b_in_HSE06": "-0.57 0.60 -0.57"}, {"nucleus": "¹³C", "count": 2, "place_Å": "-3.14 -0.59 0.39", "from_the_nearest_atom_with_the_most_spin_Å": 2.52, "neighbours": "4 C at 1.54 to 1.55 Å", "spin_on_each_atom": {"HSE06": 0.01, "DD-PBE0": 0.01, "r²SCAN": 0.011, "PBEsol": 0.01}, "spin_in_its_sphere_in_HSE06": {"s": 0.002, "p": 0.006}, "isotropic_a_MHz": {"HSE06": 11.8, "DD-PBE0": 11.6, "r²SCAN": 13.0, "PBEsol": 11.3}, "core's_part_of_a_in_HSE06_MHz": -0.94, "axial_b_MHz": {"HSE06": 1.4, "DD-PBE0": 1.38, "r²SCAN": 1.43, "PBEsol": 1.29}, "principal_values_in_HSE06_MHz": [14.6, 10.7, 10.1], "axis_of_b_in_HSE06": "0.77 -0.35 -0.53"}], "agreement_between_methods": {"about": "Each is against HSE06. The overlap is 1 − Σ|s − s′|/Σ(|s| + |s′|) over all atoms, and is 1 where their spins are the same. The counts and the mean are over the shells above that have a principal value of 5 MHz or more in HSE06, and the mean is of the changes' sizes, in the principal value whose axis lies nearest to that of HSE06's largest.", "DD-PBE0": {"overlap_of_the_atoms'_spins": 0.99, "shells_with_the_same_sign_of_a": "7 of 7", "same_strongest_shell": true, "mean_change_in_the_largest_principal_value_percent": 3}, "r²SCAN": {"overlap_of_the_atoms'_spins": 0.98, "shells_with_the_same_sign_of_a": "7 of 7", "same_strongest_shell": true, "mean_change_in_the_largest_principal_value_percent": 6}, "PBEsol": {"overlap_of_the_atoms'_spins": 0.93, "shells_with_the_same_sign_of_a": "7 of 7", "same_strongest_shell": true, "mean_change_in_the_largest_principal_value_percent": 13}}, "host_crystal": {"space_group": "Fd-3m", "primitive_cell_Å": ["0.0000 1.7799 -1.7799", "-1.7799 -1.7799 0.0000", "0.0000 1.7799 1.7799"], "supercell_matrix": [[-3, 0, 3], [-3, 0, -3], [-3, -6, -3]], "nearest_image_Å": 10.7}, "run_times": ["a rough start in PBEsol or PBEsol+U, an HSE06 relaxation, and the couplings in HSE06 and then in the three other methods, in VASP (216 atoms): 5,089 s on 16 vCPUs (AMD EPYC)."]}